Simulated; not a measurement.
{"formula": "Li4V2OF7", "space_group": "Cm", "property": "refractive index and optical absorption", "method": {"name": "r²SCAN+U by independent particles, moved to HSE06's gap, without excitons, local fields, phonons or spin–orbit coupling", "program": "dft", "known_error": "We have no test on magnets, and in our tests on 54 other crystals with direct gaps over 1.2 eV, it missed the refractive index measured below the gap by 3% on average."}, "notes": ["In a magnet one shift for all transitions is crude, and those within an ion's own shell, which colour many such crystals, are missing.", "HSE06 can hold up moments and open a false gap in a compound that is really a metal, as many with one d electron or a mixed valence are.", "The onsets share the error of HSE06's gap. In our tests on seven magnetic oxides of Ti or V, HSE06's gap was 0.9 to 2.2 eV wider than the measured one.", "The remaining notes are on the crystal's structure and ground state.", "In our tests on five chlorides and bromides, the gap in r²SCAN with a U was up to 1.5 eV too narrow. We have tested no fluoride, whose gap may be several eV too narrow.", "r²SCAN+U can choose the wrong magnetic order, or give one to a crystal that really has none."], "caution": "Some of these results are doubtful; see the notes after them.", "structure": {"cell": {"a": 10.122, "b": 6.043, "c": 5.844, "beta": 124.73}, "sites": [["Li", "2a", 0, 0, 0], ["Li", "2a", 0.0082, 0, 0.5105], ["Li", "2a", 0.3716, 0, 0.1041], ["Li", "2a", 0.612, 0, 0.871], ["V", "4b", 0.2477, 0.2438, 0.509], ["O", "2a", 0.2474, 0, 0.7097], ["F", "2a", 0.243, 0, 0.2519], ["F", "2a", 0.7523, 0, 0.2709], ["F", "2a", 0.7524, 0, 0.7502], ["F", "4b", 0.0062, 0.2387, 0.2483], ["F", "4b", 0.4896, 0.2703, 0.7361]], "relaxed_in": "r²SCAN+U (U = 1 eV on V)", "starting_structure": "a calculated one from the Materials Project"}, "values": {"refractive_index_at_long_wavelengths": 1.82, "electronic_permittivity": 3.48, "refractive_index_at_589_nm": 1.15, "refractive_index_at_589_nm_by_polarisation": {"along b": 0.37, "perpendicular to the bc plane": 1.52, "along c": 1.56}, "birefringence_at_long_wavelengths": 0.898, "birefringence_at_589_nm": 1.181, "abbe_number": null, "onset_of_direct_absorption_at_1_per_μm_eV": 1.36, "onset_above_band_gap_eV": 0.03, "onset_of_direct_absorption_at_10_per_μm_eV": 1.36, "direct_absorption_at_589_nm_per_μm": 0, "efficiency_of_an_ideal_solar_cell_0.5_μm_thick_by_direct_absorption_percent": 7.3}, "ground_state": {"method": "r²SCAN+U", "program": "dft", "energy_above_hull_meV_per_atom": 60, "magnetic_order": "antiferromagnetic"}, "notes_on_the_results": {"notes": ["Every transition is moved up by 0.60 eV, which makes the least direct gap 1.36 eV, as in HSE06. The band gap in HSE06 is 1.33 eV, and without phonons nothing is absorbed between the two.", "The transition across r²SCAN+U's least direct gap is weak: its Kane energy 2|p|²/m is 0.09 eV, as a mean over polarisations. No transition at that point up to 3.0 eV higher has a mean Kane energy of 1 eV. But absorption is strong just above that gap, so the transition across the least direct gap doesn't describe the edge.", "Some polarisation reaches 1 per μm at 1.36 eV, and each has done so by 2.23 eV. But they don't all reach it at once until 5.15 eV.", "Up to 8 eV, the mean ε₂, smoothed by 0.1 eV, has peaks of 9.3 at 1.4 eV and 0.85 at 5.2 eV.", "Light of 589 nm lies above the direct gap, so the index there is the real part of a complex one, which we haven't tested and which can change fast with the wavelength. The mean index rises by 0.3496 from 656 to 486 nm, for an Abbe number of 0.5, which doesn't count, since the crystal absorbs at or near those wavelengths.", "The mean indices, the absorption, its onsets and the efficiency are from n and k averaged over the three principal polarisations, whose permittivities are the eigenvalues of the complex tensor. The electronic permittivity is the mean of those eigenvalues in the static limit, and so needn't be the mean index squared. At 589 nm the three polarisations have indices of 0.37, 1.52 and 1.56. Strong transitions at lower photon energies push at least one polarisation's ε₁ near or below zero there. Local fields and those transitions' lifetimes would move and weaken that resonance, so the values at this wavelength are only rough.", "Sunlight (AM1.5G) offers 35.2 mA/cm² above the band gap of 1.33 eV, of which a film 500 nm thick on a mirror, with no reflection at its front, absorbs 8.0. With only the radiative loss of a perfect absorber with that gap, a film's efficiency would be 7.3%.", "At photon energies where a polarisation has a negative ε₁ and an ε₂ under 0.05, it reflects light and hardly absorbs it, so its k counts as zero in the absorption, the onsets and the efficiency. That holds for a uniform film, and for these smeared lines, which have no far tails. Lines with tails could absorb much of that light, and so could a film of very fine grains, unless all three ε₁ are negative. Counting that k would raise the efficiency from 7.3 to 21.4%. Part of the solar current comes from photon energies at which a polarisation has a negative ε₁, and a flat face would reflect over 90% of its light. Leaving those k out would lower the efficiency from 7.3 to 4.5%.", "The remaining notes are on the crystal's structure and ground state.", "The crystal's relaxation began in space group P1 with 14 atoms in the primitive cell, and ended within 0.03 Å of the higher symmetry of space group Cm."]}, "run_times": {"this_property": ["HSE06 single point with band energies (28 atoms, 24 k-points, bands at 4 k-points, spin-polarised): 75 s on 16 vCPUs (Intel Xeon).", "r²SCAN+U single point with independent-particle optics (28 atoms, 168 k-points, 84-point k-mesh for the optics, 184 bands, k·p interpolation between the k-points, spin-polarised): 2.4 min on 16 vCPUs (Intel Xeon).", "r²SCAN+U single point with independent-particle optics (28 atoms, 168 k-points, 1 k-point for the optics, 55 empty bands, spin-polarised): 4.6 min on 16 vCPUs (Intel Xeon).", "Together these used 2.2 vCPU-hours."]}}